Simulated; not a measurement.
{"formula": "SrCaFeSnO6", "space_group": "F-43m", "property": "electric field gradients and quadrupole couplings", "method": {"name": "r²SCAN+U (U = 2.5 eV on Fe)", "program": "dft", "known_error": "In our tests on 74 crystals, none a known magnet or with a U, 83 quadrupole couplings lay typically 10% from the measured ones, but small ones can be far off, and in four salts with nearly degenerate d orbitals Fe's Mössbauer splittings were mostly 1.6 to 3 times too large."}, "notes": ["The gradients are for atoms at rest. Vzz is the tensor's principal value of largest size. A coupling is the size of eQVzz/h, for the isotope's tabulated quadrupole moment Q (Stone, IAEA, INDC(NDS)-0833, 2021).", "Spin–orbit coupling is left out, which can move the gradients at and beside Sn. In our tests it moved some heavy elements' by next to nothing, and Bi's in Bi₂Se₃ by over half.", "The gradients are those of the magnetic state, whose order, uneven filling of the orbitals or slight distortion can give a site a gradient or an asymmetry that the structure's symmetry forbids. Where it makes a site's atoms differ, the largest is given. An NQR line leaves out the hyperfine field of that order, which would split it.", "The remaining notes are on the crystal's structure and ground state.", "r²SCAN+U can choose the wrong magnetic order, or give one to a crystal that really has none."], "caution": "The crystal's structure or ground state is in some doubt; see the notes after the results.", "values": {"sites": {"Sr": {"Vzz_1e21_V_per_m2": 0.0}, "Ca": {"Vzz_1e21_V_per_m2": 0.0}, "Fe": {"Vzz_1e21_V_per_m2": 0.0}, "Sn": {"Vzz_1e21_V_per_m2": 0.0}, "O": {"Vzz_1e21_V_per_m2": 10.8, "asymmetry": 0.12, "Vzz_axis": "along ⟨100⟩ (along its bonds to Fe and Sn)", "isotope": "17O", "quadrupole_coupling_size_MHz": 6.68, "highest_NQR_line_MHz": 2.0}}}, "structure": {"cell": {"a": 7.869}, "sites": [["Sr", "4a", 0, 0, 0], ["Ca", "4b", 0.5, 0.5, 0.5], ["Fe", "4c", 0.25, 0.25, 0.25], ["Sn", "4d", 0.75, 0.75, 0.75], ["O", "24g", 0.0063, 0.25, 0.25]], "relaxed_in": "r²SCAN+U (U = 2.5 eV on Fe)", "starting_structure": "a calculated one from the Alexandria database"}, "ground_state": {"method": "r²SCAN+U", "program": "dft", "energy_above_hull_meV_per_atom": 118, "magnetic_order": "ferromagnetic"}, "notes_on_the_results": {"notes": ["Among the atoms of O, Vzz lies along 3 different directions.", "By Löwdin's projections, O's p orbital along the axis of Vzz holds 1.52 electrons, and the two across it 1.78 each on average. These counts move charge from anions to cations, so they compare only between sites with like neighbours, and to about 0.03 electron. In our tests such counts followed large changes of a gradient, but not always those of about 10%.", "The remaining notes are on the crystal's structure and ground state.", "The Fe ions lie on a symmetry axis and, by a rough count from the net moment, may have their d level partly filled, and no run started from a Jahn–Teller distortion that alternates from ion to ion. So r²SCAN+U could have missed a gap that needs such a distortion, or an order of the orbitals or charges.", "The electrons with a U may settle in several states, and this is the lowest that a search found in this cell.", "The crystal comes out as a metal with its U, which suits insulators: a U favours moments, and an order of charges or orbitals that would open a gap can be missed."]}, "run_times": {"this_property": ["r²SCAN+U single point with electric field gradients, 2 runs (10 atoms, spin-polarised): 24 s (12×12×12 k-mesh) and 26 s (15×15×15 k-mesh) on 16 vCPUs (AMD EPYC).", "r²SCAN+U single point (10 atoms, 9×9×9 k-mesh, spin-polarised): 46 s on 4 vCPUs (AMD EPYC).", "Together these used 16 vCPU-minutes."]}}